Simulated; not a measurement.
{"formula": "MgRhF6", "space_group": "R-3", "property": "electric field gradients and quadrupole couplings", "method": {"name": "r²SCAN", "program": "dft", "known_error": "In our tests on 74 crystals, none a known magnet or with a U, 83 quadrupole couplings lay typically 10% from the measured ones, but small ones can be far off, and in four salts with nearly degenerate d orbitals Fe's Mössbauer splittings were mostly 1.6 to 3 times too large."}, "notes": ["The gradients are for atoms at rest. Vzz is the tensor's principal value of largest size. A coupling is the size of eQVzz/h, for the isotope's tabulated quadrupole moment Q (Stone, IAEA, INDC(NDS)-0833, 2021).", "The gradients are those of the magnetic state, whose order, uneven filling of the orbitals or slight distortion can give a site a gradient or an asymmetry that the structure's symmetry forbids. Where it makes a site's atoms differ, the largest is given. An NQR line leaves out the hyperfine field of that order, which would split it.", "The remaining notes are on the crystal's structure and ground state.", "r²SCAN can choose the wrong magnetic order, or give one to a crystal that really has none."], "caution": "The crystal's structure or ground state is in some doubt; see the notes after the results.", "structure": {"cell": {"a": 4.996, "c": 13.551}, "sites": [["Mg", "3a", 0, 0, 0], ["Rh", "3b", 0, 0, 0.5], ["F", "18f", 0.0089, 0.3707, 0.2491]], "relaxed_in": "r²SCAN", "starting_structure": "a calculated one from the Materials Project"}, "values": {"sites": {"Mg": {"Vzz_1e21_V_per_m2": -0.174, "asymmetry": 0.0, "Vzz_axis": "along c", "isotope": "25Mg", "quadrupole_coupling_size_MHz": 0.837, "highest_NQR_line_MHz": 0.251}, "Rh": {"Vzz_1e21_V_per_m2": 23.7, "asymmetry": 0.0}, "F": {"Vzz_1e21_V_per_m2": 17.5, "asymmetry": 0.15}}}, "ground_state": {"method": "r²SCAN", "program": "dft", "energy_above_hull_meV_per_atom": 0, "magnetic_order": "ferromagnetic", "kind_of_order_is_decided_in_this_method": false}, "notes_on_the_results": {"notes": ["The remaining notes are on the crystal's structure and ground state.", "The magnetic order is undecided, since the lowest states are too close to rank with confidence.", "The gap depends on the order: in r²SCAN and on the same k-points, another state, with opposed spins and no net moment, has a gap that is 0.11 eV wider.", "Without a U, the gap in r²SCAN of a compound with moments on an open d shell can be several times too narrow.", "The ground state leaves out spin–orbit coupling, which is strong on Rh, and can change or remove the moments, and with them the order and any gap."]}, "run_times": {"this_property": ["r²SCAN single point with electric field gradients (8 atoms, 8×8×8 k-mesh, spin-polarised): 40 s on 4 vCPUs (Intel Xeon)."]}}